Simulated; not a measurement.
{"series": "Loss of an alkene from OiPr in M(OiPr)5, in the gas", "what_changes": "the central atom, M", "about": "These values are gathered from the members' own records, and the series may have further members that aren't given here. A pair of members is compared in the methods that have both. The methods disagree on it if two put it in opposite orders, each by more than any stated margin, and it's otherwise too close to tell if one is within that margin. Signs are counted likewise. A percentage is null where the mean size is within the margin. Agreement between methods doesn't show that they're right.", "quantities": [{"quantity": "the reaction's enthalpy at 298 K, in kJ/mol", "methods_and_checks": ["Single points, in Gaussian bases, on PBE0-D3(BJ) structures, with shared vibrational and spin–orbit terms. CCSD(T) is in a triple-zeta basis, with MP2's correction to quadruple zeta. A member may never have been made. The check that follows covers only the members that are marked as within it. On 16 measured enthalpies of reductive elimination (of H2, CH4, SiH4 or a halogen, mostly from groups 13 and 14), ωB97M-V is off by a mean of 11 kJ/mol (3.7%), and passes the marks that were set beforehand."], "members": [{"member": "Nb(OiPr)5", "ωB97M-V": 68.3, "PBE0-D3(BJ)": 74.4, "r²SCAN-D4": 68.8, "ωB97M(2)": 70.5}, {"member": "Mo(OiPr)5", "ωB97M-V": 67.6, "PBE0-D3(BJ)": 76.1, "r²SCAN-D4": 72.0, "ωB97M(2)": 73.1}, {"member": "W(OiPr)5", "ωB97M-V": 67.9, "PBE0-D3(BJ)": 75.3, "r²SCAN-D4": 71.2, "ωB97M(2)": 72.7}], "agreement": {"margin": 4.0, "all methods": {"on_each_member's_sign": {"agree": 3, "disagree": 0}, "on_each_pair's_order": {"agree": 0, "disagree": 0, "too_close_to_tell": 3}}, "PBE0-D3(BJ) against ωB97M-V": {"on_each_member's_sign": {"agree": 3, "disagree": 0}, "on_each_pair's_order": {"agree": 0, "disagree": 0, "too_close_to_tell": 3}, "mean_difference": 7.33, "mean_absolute_difference_as_percent_of_the_mean_size": 10.8, "mean_absolute_difference_in_changes_between_members_as_percent_of_their_mean_size": null}, "r²SCAN-D4 against ωB97M-V": {"on_each_member's_sign": {"agree": 3, "disagree": 0}, "on_each_pair's_order": {"agree": 0, "disagree": 0, "too_close_to_tell": 3}, "mean_difference": 2.73, "mean_absolute_difference_as_percent_of_the_mean_size": 4.0, "mean_absolute_difference_in_changes_between_members_as_percent_of_their_mean_size": null}, "ωB97M(2) against ωB97M-V": {"on_each_member's_sign": {"agree": 3, "disagree": 0}, "on_each_pair's_order": {"agree": 0, "disagree": 0, "too_close_to_tell": 3}, "mean_difference": 4.17, "mean_absolute_difference_as_percent_of_the_mean_size": 6.1, "mean_absolute_difference_in_changes_between_members_as_percent_of_their_mean_size": null}}}]}